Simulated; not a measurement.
{"formula": "Cs3Rb2TlCl6", "space_group": "C2/m", "property": "band gap under pressure", "method": {"name": "r²SCAN+rVV10, from cells of slightly less and more volume with the shape and atoms relaxed, at 0 K", "program": "dft", "known_error": "In our tests of r²SCAN on nine mostly stiff crystals without moments, the gap's dE/d ln V was on average 1.0 eV from the measured one and its dE/dP 7 meV per GPa, though a soft crystal's error per GPa can be many times that."}, "notes": ["The slopes leave out spin–orbit coupling, which can change them.", "The remaining notes are on the crystal's structure and ground state.", "Without spin–orbit coupling, the gap in r²SCAN+rVV10 of a halide of Tl or Pb is typically about 10% too narrow.", "With spin–orbit coupling a gap in r²SCAN+rVV10 is usually too narrow, so it needn't be nearer the real one than the gap without."], "caution": "Some of these results are doubtful; see the notes after them.", "values": {"gap_slope_with_pressure_meV_per_GPa": -45.1, "gap_slope_with_log_volume_eV": 0.82, "least_direct_gap_slope_with_log_volume_eV": 0.57, "hydrostatic_bulk_modulus_GPa": 18.2}, "structure": {"cell": {"a": 20.667, "b": 4.726, "c": 9.491, "beta": 103.65}, "sites": [["Cs", "2a", 0, 0, 0], ["Cs", "4i", 0.3337, 0, 0.6642], ["Rb", "4i", 0.334, 0, 0.1669], ["Tl", "2c", 0, 0, 0.5], ["Cl", "4i", 0.1613, 0, 0.593], ["Cl", "4i", 0.1704, 0, 0.0755], ["Cl", "4i", 0.4965, 0, 0.2632]], "relaxed_in": "r²SCAN+rVV10", "starting_structure": "a calculated one from the Alexandria database"}, "ground_state": {"method": "r²SCAN+rVV10", "program": "dft", "energy_above_hull_meV_per_atom": 32, "band_gap_eV": 4.43, "band_gap_with_spin_orbit_eV": 4.16, "magnetic_order": "none"}, "notes_on_the_results": {"notes": ["With 2% less and more volume (steps of 0.02 in ln V), and the shape and atoms relaxed, the pressure changes by +0.38 and −0.35 GPa, which is a bulk modulus of 18.2 GPa. Each 1% of volume changes a by 0.33%, b by 0.35% and c by 0.31%, and the angles too.", "The r²SCAN+rVV10 gap changes by −18 meV when squeezed and by +15 meV when stretched, so dE/d ln V is 0.82 eV and dE/dP is −45.1 meV per GPa.", "The least direct gap changes by −13 meV when squeezed and by +10 meV when stretched, so its dE/d ln V is 0.57 eV and its dE/dP is −31.4 meV per GPa.", "A slope of under 1 eV in the volume is within the method's error, so even its sign is unsure."]}, "run_times": {"this_property": ["r²SCAN+rVV10 relaxation in a fixed cell, 7 runs (12 atoms, 96 k-points): from 8 s (2 steps) to 29 s (1 step) on 16 vCPUs, summing to 1.9 min.", "r²SCAN+rVV10 single point with band energies, 3 runs (12 atoms, 24 k-points, bands at 27 k-points): 4 to 6 s each on 16 vCPUs, summing to 16 s.", "Together these used 35 vCPU-minutes."]}}